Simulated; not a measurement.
{"what": "The least recoil energy that knocks InCl off a surface, as in sputtering and in the ion step of plasma atomic layer etching", "surface": "bare amorphous InGaZnO₄, then modified (O replaced by 2 Cl: 4 in the cell, or 3.4 per nm²)", "kick": "It's given to the group InCl, led by its In, along the outward normal. All its atoms get the same velocity, whereas a real collision usually hits one. Of a recoil of the In alone, only 76% would be the motion of the group as a whole, so its threshold could be quite different.", "series": "Other records change the material, its ending, the modifier, its coverage, the kicked atoms or the angle.", "method": "Born–Oppenheimer molecular dynamics in plane-wave PAW DFT, with r²SCAN in VASP, a cutoff of 400 eV and no dipole correction. It has Γ alone, Gaussian smearing of 0.08 eV, whose free energy it follows, and the PAW files Cl, Ga_d, H, In_d, O and Zn.", "search": "The kicked atoms are given one common velocity, and the rest start still, at 0 K. Velocity Verlet moves them on VASP's forces, with no thermostat and a time step that keeps each move under about 0.1 Å. As bonds stretch, the electrons are solved again from spin-polarised starts, and a lower state is taken. A trial near the threshold then goes back to about where that state became the lower. The energy that it still gains is added to the outward motion of the kicked atoms and their ligands. A trial ends once the leading atom has turned back, or has come clear, with whatever it carries, by 2.5 Å more than the covalent radii's sum and at least 4 Å, or by 0.8 Å less once it's over the whole slab and pulled by under 0.2 eV/Å. One that does neither in 1.6 ps or 700 steps, or that nears the slab's next image, counts as not leaving. One that is clear counts as leaving if it has energy to spare. That is its kinetic energy along the normal, less the binding that remains and the numerical drift of the total energy, of which a hot molecule, or one with atoms that weren't kicked, is charged only its rise's share. The binding comes from the slab and the fragment calculated apart, each neutral and as it stands. Kicks are tried until one that takes it off and one that doesn't lie within 6%. That assumes that a stronger kick never does less, which can fail where the atom runs into others or can take them with it. Where that seemed likely, a weaker kick was tried too.", "limits": "This is one site and one direction, and counts only the first flight. What leaves is taken to be neutral, and the electrons stay in their lowest state that was found. Their total spin is free to change, which a real flight may be too quick for, and would then cost more. There are no vibrations, which would spread the threshold, and no spin–orbit coupling, which would lower it for a heavy open-shell atom. It isn't the ion energy at which sputtering begins, since an ion passes on only part of its energy, and that has to be turned outwards.", "check_against_measurements": "Three thresholds in r²SCAN were checked against electron-beam damage. A threshold's largest part is the energy to free an atom, which was checked by 24 elements' cohesive energies, without zero-point or spin–orbit terms. In r²SCAN those are a mean of 0.36 eV (6%) off, and the differences between elements 0.51 eV (25%), of which 94% have the right sign. The three thresholds meet the marks that were set beforehand, and those differences miss theirs, of 20%. Neither check has a surface of this sort, so it's unchecked.", "slab": "Ga₁₂In₁₂Zn₁₂Cl₈H₆O₄₇, over 116 Å². The slab was cut from a glass that the learned potential PET-MAD-S 1.6 quenched from the melt, and that r²SCAN+rVV10 relaxed to zero stress. Its lower part is held, and carries three split water molecules. That potential placed the water, and annealed the slab, and r²SCAN+rVV10 then chose among several forms. Of the surface before its modification: This is one patch of 1.2 nm² of one glass, whose sites differ from each other and from other patches'. The modified layer is the lowest, in r²SCAN+rVV10 in our DFT code, of those that learned potentials proposed after 7,541 trial structures. A plasma leaves a layer that is less ordered, and often thicker. Its lattice is r²SCAN+rVV10's, from our DFT code. Its free atoms were relaxed in r²SCAN in VASP, to a largest force of 0.04 eV/Å.", "threshold_in_r²SCAN": {"eV": 11.7, "between_eV": [11.51, 11.86], "found": "as the middle of those two kicks, to within 1.5%", "the_In_leaves_just_above_it_as": "InCl₂"}, "the_kicked_atoms": {"about": "In r²SCAN, before the kick. Bonds are judged by distance, up to 1.25 times the covalent radii's sum, but none is counted between a compound's cations, and only one for an H on a non-metal. Bader's charges scatter by about 0.1 e between like atoms.", "kicked_mass_Da": 150.3, "depth_of_the_In_under_the_highest_atom_Å": 2.23, "bonds_to_the_rest_Å": {"In–O": [2.07, 2.31, 2.5], "In–Cl": [2.49, 2.59]}, "bonds_within_the_group_Å": {"In–Cl": [2.37]}, "in_the_way": "Going straight, a kicked In would pass 2.05 Å from Cl 94. They're 2.49 Å apart at rest, and their covalent radii sum to 2.44. That atom is carried off too.", "Bader_charges_e": {"the_kicked_In": 1.79, "the_whole_group": 1.19, "mean_of_the_atoms_that_hold_it": {"Cl": -0.55, "O": -1.26}}, "the_slab's_gap_on_these_k_points_eV": 1.93}, "frozen_removal_energy": {"about": "The energy to take the kicked atoms far away with every atom frozen, theirs and the slab's, as single points on the r²SCAN structure. The slab and the free atoms are each neutral, and each the lowest that a few starting spins led to. The other methods start from r²SCAN's electronic states, and only rVV10 has long-range dispersion. Nothing relaxes, so it's more than a desorption energy.", "eV": {"r²SCAN": 6.77, "r²SCAN+rVV10": 7.17, "PBEsol": 6.44, "RPBE": 4.79, "HSE06": 6.83}, "the_methods": "agree that it costs energy", "spread_eV": 2.38, "spread_%_of_r²SCAN's": 35.1, "moments_in_r²SCAN_μB": {"free InCl": 0, "the slab that is left": 2.0}}, "trials_in_r²SCAN": [{"kick_eV": 9.777, "outcome": "the In turned back", "after_fs": 342, "steps_calculated": 119, "highest_rise_of_the_group's_centre_Å": 3.61, "drift_of_the_total_energy_%_of_the_kick": 4.4}, {"kick_eV": 10.84, "outcome": "the In turned back", "after_fs": 670, "steps_calculated": 232, "highest_rise_of_the_group's_centre_Å": 4.34, "drift_of_the_total_energy_%_of_the_kick": 9.1}, {"kick_eV": 11.51, "outcome": "the In turned back", "after_fs": 636, "steps_calculated": 220, "highest_rise_of_the_group's_centre_Å": 4.64, "drift_of_the_total_energy_%_of_the_kick": 7.1}, {"kick_eV": 11.86, "outcome": "InCl₂ leaves", "after_fs": 415, "steps_calculated": 160, "highest_rise_of_the_group's_centre_Å": 6.87, "kinetic_energy_along_the_normal_eV": 1.25, "binding_that_remains_eV": -0.01, "spare_eV": 1.14, "gained_by_changes_of_spin_state_eV": 0.03, "drift_of_the_total_energy_%_of_the_kick": 2.2}, {"kick_eV": 12.22, "outcome": "InCl₂ leaves", "after_fs": 288, "steps_calculated": 104, "highest_rise_of_the_group's_centre_Å": 6.37, "kinetic_energy_along_the_normal_eV": 2.55, "binding_that_remains_eV": 0.0, "spare_eV": 2.46, "gained_by_changes_of_spin_state_eV": 0.01, "drift_of_the_total_energy_%_of_the_kick": 1.0}], "the_slowest_flight_that_left": {"about": "In r²SCAN, after the kick of 11.86 eV. The rise, the kinetic energy and the pull are along the normal, for the centre of mass of the kicked atoms with any ligands that hung on them, less any that have broken away. Their moment is that within the PAW spheres, which hold only part of it.", "columns": ["fs", "rise_Å", "kinetic_energy_eV", "the_cell's_potential_energy_eV", "pull_back_eV_per_Å", "moment_μB"], "rows": [[14.5, 0.55, 10.55, 1.14, 3.63, 0.0], [28.92, 1.06, 8.75, 2.06, 3.21, 0.0], [43.83, 1.54, 7.3, 2.93, 3.01, 0.0], [61.27, 2.04, 5.7, 4.19, 3.36, 0.0], [81.53, 2.54, 3.95, 5.29, 3.57, 0.0], [104.56, 3.01, 2.54, 6.5, 2.48, 0.29], [137.56, 3.53, 1.65, 7.9, 0.41, 0.36], [170.56, 4.01, 1.53, 8.39, 0.74, 0.46], [209.56, 4.51, 1.02, 7.86, 0.98, 0.48], [255.74, 5.01, 1.18, 7.08, -2.21, 0.48], [292.25, 5.51, 1.38, 7.56, 1.14, 0.45], [337.25, 6.02, 0.72, 7.91, 0.62, 0.48], [382.25, 6.5, 1.15, 7.96, 0.2, 0.39]], "hardest_pull_eV_per_Å": 3.73, "at_a_rise_of_Å": 0.64, "as_InCl₂_comes_clear": {"angle_from_the_normal_deg": 15, "kinetic_energy_of_its_sideways_motion_eV": 0.09, "kinetic_energy_of_its_rotation_and_vibration_eV": 0.68, "kinetic_energy_of_the_slab_eV": 1.98, "largest_move_of_an_atom_of_the_slab_Å": 1.28}}, "tests_of_the_method": {"The frozen removal energy in r²SCAN on a shifted 2×2 mesh": {"eV": 6.8, "difference_eV": 0.03, "difference_%": 0.5}, "The frozen removal energy in r²SCAN with harder or semicore PAW files at 600 eV": {"eV": 6.79, "difference_eV": 0.02, "difference_%": 0.3}}, "structure": {"about": "In Å, with atoms counted from 0.", "cell": [[10.829, 0.0, 0.0], [0.318, 10.751, 0.0], [0.0, 0.0, 26.3]], "symbols": ["O", "O", "Zn", "Zn", "O", "In", "In", "O", "O", "O", "Zn", "O", "O", "In", "Ga", "Ga", "O", "O", "O", "O", "O", "Zn", "O", "In", "In", "O", "O", "O", "O", "In", "O", "In", "Zn", "O", "Ga", "Zn", "In", "O", "Zn", "O", "O", "H", "H", "O", "H", "H", "O", "H", "H", "In", "O", "O", "O", "O", "Ga", "O", "O", "Zn", "O", "O", "Ga", "O", "O", "O", "O", "Ga", "Ga", "In", "Zn", "Zn", "In", "In", "Ga", "O", "O", "O", "Ga", "O", "O", "Zn", "Zn", "O", "O", "O", "O", "Ga", "Ga", "Ga", "Cl", "O", "Cl", "Cl", "Cl", "Cl", "Cl", "Cl", "Cl"], "positions": [[8.868, 9.608, 3.05], [4.489, 2.702, 5.114], [3.717, 7.121, 3.902], [6.086, 3.032, 4.03], [6.423, 4.947, 3.963], [3.377, 4.463, 5.578], [2.622, 1.39, 5.402], [1.716, 3.176, 5.243], [3.888, 10.652, 4.162], [0.259, 7.92, 5.051], [0.766, 6.134, 4.088], [2.601, 5.678, 4.016], [10.501, 5.272, 5.447], [7.698, 0.346, 4.124], [4.83, 9.322, 5.173], [9.493, 8.29, 4.071], [5.386, 7.717, 4.442], [3.435, 8.628, 6.243], [8.09, 4.944, 6.619], [6.345, 10.305, 5.376], [8.415, 7.617, 5.45], [1.709, 9.127, 5.236], [9.246, 10.39, 5.787], [6.727, 6.307, 5.645], [10.23, 7.105, 6.838], [7.258, 2.042, 5.269], [2.184, 5.177, 7.183], [3.678, 0.929, 7.12], [9.913, 2.411, 6.734], [0.573, 3.853, 6.89], [4.987, 5.459, 6.582], [7.68, 9.351, 6.783], [4.381, 7.154, 7.381], [0.994, 0.127, 5.881], [10.218, 0.599, 6.681], [8.079, 2.971, 6.749], [5.629, 1.426, 6.6], [6.286, 7.765, 7.385], [2.419, 8.978, 7.968], [6.467, 2.804, 7.964], [10.09, 6.826, 2.95], [9.985, 6.903, 2.0], [9.552, 5.044, 5.396], [6.706, 1.677, 2.732], [6.159, 1.301, 2.038], [6.772, 5.285, 3.134], [2.513, 8.651, 3.381], [1.832, 8.44, 2.737], [3.297, 10.146, 3.561], [2.35, 5.37, 9.267], [0.566, 8.507, 7.899], [3.273, 7.279, 8.952], [10.406, 5.516, 8.206], [7.179, 5.731, 9.207], [10.267, 9.343, 9.107], [8.773, 8.321, 8.448], [6.585, 0.084, 7.959], [5.69, 4.576, 8.289], [3.03, 10.121, 9.346], [1.566, 2.404, 8.227], [2.94, 1.221, 8.896], [9.977, 0.346, 8.506], [4.262, 4.543, 9.645], [4.463, 1.68, 9.924], [8.976, 3.32, 9.287], [8.674, 4.966, 8.449], [7.127, 7.574, 9.131], [6.541, 1.223, 9.613], [4.109, 8.559, 10.209], [9.281, 0.331, 11.894], [1.345, 2.617, 12.259], [10.754, 2.086, 9.487], [4.811, 3.276, 10.843], [8.248, 7.817, 11.483], [1.608, 1.362, 10.637], [11.262, 6.994, 11.235], [8.416, 3.333, 11.083], [7.93, 10.748, 10.933], [1.08, 4.212, 10.608], [-0.652, 8.271, 12.037], [1.877, 10.23, 11.074], [6.648, 2.868, 11.033], [6.023, 8.619, 10.176], [8.946, 4.997, 11.66], [10.772, 9.768, 10.829], [7.838, 6.297, 12.475], [7.057, 9.267, 11.61], [10.808, 5.348, 11.606], [8.579, 6.466, 14.485], [9.817, 2.162, 11.547], [3.797, 3.24, 12.808], [3.019, 8.651, 12.192], [9.32, -1.024, 13.714], [1.614, 11.568, 13.801], [11.372, 4.502, 13.674], [6.038, 9.658, 13.436], [5.733, 5.86, 12.334]], "held_atoms": [0, 1, 2, 3, 4, 5, 6, 7, 8, 9, 10, 11, 12, 13, 14, 15, 16, 17, 18, 19, 20, 21, 22, 23, 24, 25, 26, 27, 28, 29, 30, 31, 32, 33, 34, 35, 36, 37, 38, 39, 40, 41, 42, 43, 44, 45, 46, 47, 48], "kicked_atoms": [70, 93], "direction_of_the_kick": [0, 0, 1], "moves_of_over_0.2_Å_by_the_end_of_the_trial_at_11.86_eV": {"In 49": [0.12, -0.33, 0.02], "O 58": [0.33, 0.01, -0.24], "O 59": [0.27, 0.28, -0.05], "Ga 60": [0.21, 0.02, 0.03], "O 62": [0.19, 0.11, 0.14], "O 63": [0.14, 0.16, -0.01], "Zn 68": [0.13, -0.15, -0.05], "Zn 69": [0.07, -0.15, -0.22], "In 70": [0.0, -1.44, 7.07], "Ga 72": [0.13, 0.13, 0.17], "O 73": [0.13, 0.01, 0.6], "O 75": [0.06, -0.16, 1.27], "O 78": [-0.22, 0.3, -0.19], "Zn 79": [0.02, -0.03, 0.89], "Zn 80": [-0.06, -0.11, -0.57], "O 82": [0.13, -0.15, 0.18], "O 83": [0.08, -0.11, 0.26], "Ga 85": [0.12, -0.11, 0.42], "Ga 86": [0.04, -0.06, 0.21], "Cl 88": [-0.1, -0.15, 0.49], "O 89": [-0.3, -0.22, -0.25], "Cl 90": [-0.51, 0.1, -0.23], "Cl 91": [-0.17, 0.1, -0.17], "Cl 92": [0.5, 0.55, 0.23], "Cl 93": [0.91, 2.56, 6.23], "Cl 94": [0.41, -4.46, 3.45], "Cl 96": [0.23, -0.49, 0.63]}}, "run_times": ["r²SCAN relaxation in VASP (97 atoms): 1,357 s on 16 vCPUs (AMD EPYC).", "single point in VASP (r²SCAN), 8 runs (94 to 97 atoms): 169 to 3,782 s each on 16 vCPUs (AMD EPYC, Intel Xeon).", "single points of a free atom or molecule in VASP, in several spin states (r²SCAN), 4 runs (2 to 3 atoms): 56 to 148 s each on 16 vCPUs (AMD EPYC, Intel Xeon).", "a leg of a r²SCAN trajectory in VASP, 34 runs (97 atoms): 558 to 5,661 s each on 16 vCPUs (AMD EPYC, Intel Xeon).", "single points in VASP (r²SCAN, r²SCAN+rVV10, PBEsol, RPBE), 2 runs (95 to 97 atoms): 385 to 874 s each on 16 vCPUs (AMD EPYC, Intel Xeon).", "single points of a free atom or molecule in VASP, in several spin states (r²SCAN, r²SCAN+rVV10, PBEsol, RPBE) (2 atoms): 82 s on 16 vCPUs (AMD EPYC).", "r²SCAN single point in VASP, with Bader's charges by critic2 (97 atoms): 294 s on 16 vCPUs (Intel Xeon).", "single points in VASP (r²SCAN, HSE06), 2 runs (95 to 97 atoms): 1,265 to 3,460 s each on 16 vCPUs (AMD EPYC, Intel Xeon).", "single points of a free atom or molecule in VASP, in several spin states (r²SCAN, HSE06) (2 atoms): 91 s on 16 vCPUs (AMD EPYC)."]}